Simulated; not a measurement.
{"formula": "La5Si3", "space_group": "I4/mcm", "property": "relaxed structure and ground state", "method": {"name": "vdW-DF3-opt2", "program": "VASP 6.6.1", "in_general": "The crystal is relaxed with density functional theory in VASP, a plane-wave PAW code, using vdW-DF3-opt2, a nonlocal van der Waals functional, with spin. DFT starts from a learned potential's guess (PET-MAD or PET-OMat) where that lies near the starting structure, and from the starting structure too where the guess goes far. A few collinear magnetic orders are tried wherever a moment survives, and the relaxation keeps the starting symmetry unless such an order lowers it. All this is at 0 K, for perfectly ordered crystals, without zero-point energy, spin–orbit coupling or a Hubbard U. VASP gives the energies, forces and stresses, and our own optimiser moves the atoms and the cell, with the stress corrected for the finite cutoff."}, "structure": {"cell": {"a": 7.968, "c": 13.675}, "sites": [["La", "4c", 0, 0, 0], ["La", "16l", 0.1786, 0.6786, 0.1487], ["Si", "4a", 0, 0, 0.25], ["Si", "8h", 0.3863, 0.8863, 0]], "relaxed_in": "vdW-DF3-opt2", "starting_structure": "a measured one from the Crystallography Open Database", "before_relaxation": {"space_group": "I4/mcm", "cell": {"a": 7.976, "c": 14.107}, "sites": [["La", "4c", 0, 0, 0], ["La", "16l", 0.1769, 0.6769, 0.1466], ["Si", "4a", 0, 0, 0.25], ["Si", "8h", 0.3865, 0.8865, 0]]}}, "values": {"volume_Å3_per_atom": 27.13, "density_g_per_cm3": 5.96, "formation_energy_eV_per_atom": -0.623, "band_gap_eV": 0.0, "magnetic_order": "none"}, "measured": ["Measured at an unlisted temperature: a = 7.976 Å and c = 14.107 Å (Gout et al., Journal of Alloys and Compounds 338, 153, 2002; COD 1531377). The relaxed volume is 3.3% smaller. In the measured cell, the relaxed fractional coordinates put every atom within 0.04 Å of its measured place."], "notes_on_the_results": {"notes": ["Relaxed La₅Si₃: space group I4/mcm, 16 atoms in the primitive cell, 27.13 Å³ per atom, 5.96 g/cm³", "Neighbours: La1 has 6 Si (4 at 3.21 and 2 at 3.42 Å) and 8 La at 3.57 Å. La2 has 5 Si (1 at 3.10, 2 at 3.13 and 2 at 3.24 Å) and 11 La at 3.20 to 4.14 Å. Si1 has 10 La (8 at 3.24 and 2 at 3.42 Å). Si2 has 1 Si at 2.56 Å and 8 La (2 at 3.10, 4 at 3.13 and 2 at 3.21 Å).", "Formation energy: −0.623 eV per atom, from double hcp La (space group P6_3/mmc) and Si (space group Fd-3m).", "Magnetism: no moments. No lower state came from starting with parallel or opposed spins.", "Band gap (vdW-DF3-opt2): none, so it is a metal. The density of states at the Fermi level, averaged over about 0.1 eV, is 1.00 per eV per atom."]}, "run_times": {"this_calculation": ["VASP, vdW-DF3-opt2 single point, 10 runs: from 77 s (16 atoms, 75 k-points, light settings) to 7.5 min (32 atoms, 32 k-points, spin-polarised, light settings) on 32 vCPUs, summing to 26 min.", "The learned potential PET-OMat, finite-difference Hessian to precondition DFT's relaxation (16 atoms): 7 s on 4 vCPUs (Intel Xeon).", "VASP, vdW-DF3-opt2 relaxation (16 atoms, 75 k-points, 4 steps): 8.0 min on 32 vCPUs (AMD EPYC).", "VASP, vdW-DF3-opt2 single point with band energies (16 atoms, 5×5×5 k-mesh, bands at 49 k-points): 4.8 min on 32 vCPUs (Intel Xeon).", "Together these used 21 vCPU-hours."]}}